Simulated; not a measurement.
{"formula": "K3GaTe3", "space_group": "P2_1/c", "property": "spin–orbit splittings at the band edges", "method": {"name": "r²SCAN with spin–orbit coupling", "program": "dft", "known_error": "In our tests on 11 semiconductors with no atom heavier than tellurium, r²SCAN's split-off energies were typically 5% under the measured ones (in Carrier and Wei, arXiv:cond-mat/0403409), while its gaps are usually too narrow, and its spin splittings have had only one test against measurement (Sakano et al., arXiv:1205.3005)."}, "notes": ["The bands, and so the gap, were made self-consistent with spin–orbit coupling, with no atom moved.", "The crystal has an inversion, which with time reversal keeps every level twofold, so no band's spins are split.", "The remaining notes are on the crystal's structure and ground state.", "The gap in r²SCAN+rVV10 is typically 20 to 30% too narrow, by our tests.", "With spin–orbit coupling a gap in r²SCAN+rVV10 is usually too narrow, so it needn't be nearer the real one than the gap without."], "caution": "The crystal's structure or ground state is in some doubt; see the notes after the results.", "values": {"r²SCAN_gap_without_the_coupling_eV": 1.87, "r²SCAN_gap_with_the_coupling_eV": 1.73, "valence_top_at": "Γ", "conduction_bottom_at": "Γ", "valence_spin_splitting_meV": 0, "valence_spin_splitting_coefficient_α_eV_Å": 0, "conduction_spin_splitting_meV": 0, "conduction_spin_splitting_coefficient_α_eV_Å": 0}, "structure": {"cell": {"a": 8.566, "b": 13.507, "c": 11.19, "beta": 127.26}, "sites": [["K", "4e", 0.1214, 0.1876, 0.4106], ["K", "4e", 0.3357, 0.5948, 0.1012], ["K", "4e", 0.3585, 0.6117, 0.5241], ["Ga", "4e", 0.066, 0.5659, 0.6664], ["Te", "4e", 0.1354, 0.0596, 0.7309], ["Te", "4e", 0.1656, 0.1116, 0.13], ["Te", "4e", 0.3604, 0.6888, 0.8177]], "relaxed_in": "r²SCAN+rVV10", "starting_structure": "a calculated one from the Materials Project"}, "ground_state": {"method": "r²SCAN+rVV10", "program": "dft", "energy_above_hull_meV_per_atom": 5, "magnetic_order": "none"}, "notes_on_the_results": {"notes": ["Without the coupling, neither edge is a threefold level that lies clear of the other bands, so no split-off energy is given.", "The remaining notes are on the crystal's structure and ground state.", "The crystal lies 5 meV per atom above another structure of this formula, one from Alexandria in space group Cmce.", "The ground state's band edges weren't searched for again with spin–orbit coupling, so its gap with that may be too wide."]}, "run_times": {"this_property": ["r²SCAN single point (28 atoms, 12 k-points): 32 s on 4 vCPUs (AMD EPYC).", "r²SCAN single point (28 atoms, 48 k-points): 25 s on 16 vCPUs (AMD EPYC).", "r²SCAN single point with band energies, 2 runs (28 atoms, 12 k-points): 25 s (bands at 22 k-points) and 59 s (bands at 79 k-points) on 16 vCPUs (AMD EPYC).", "r²SCAN+SOC single point with band energies (28 atoms, 12 k-points, with a search for the band edges over many further k-points): 48 s on 16 vCPUs (AMD EPYC).", "Together these used 44 vCPU-minutes."]}}